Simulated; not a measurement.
{"formula": "Zr2Co", "space_group": "I4/mcm", "property": "magnetic ordering temperature, exchange couplings and magnons", "method": {"name": "r²SCAN linear response, with a classical Monte Carlo", "program": "The DFT code and UppASD 6.0.2"}, "notes": ["The spins are turned slightly, with all the electrons free to relax, and the energy is mapped on E = −Σ J e·e over pairs of unit vectors, so a positive J favours parallel spins.", "The Curie–Weiss temperature is much rougher than an ordering temperature, and can have the wrong sign where couplings compete.", "A coupling's neighbours are the number of such pairs that an atom of its first site has, on average.", "The remaining notes are on the crystal's structure and ground state.", "r²SCAN puts the magnetic metals Cr, Fe and Co too low in energy beside many of their compounds, so one that has been made can seem unstable, most of all where that element is among its competing phases.", "r²SCAN can give a metal moments that are too large, or that the real one lacks, and can choose the wrong order."], "caution": "Some of these results are doubtful; see the notes after them.", "structure": {"cell": {"a": 6.318, "c": 5.598}, "sites": [["Zr", "8h", 0.1752, 0.6752, 0], ["Co", "4a", 0, 0, 0.25]], "relaxed_in": "r²SCAN", "starting_structure": "a measured one from the Crystallography Open Database"}, "values": {"neel_temperature_K": 159, "mean_field_temperature_K": 223, "curie_weiss_temperature_K": -24, "model_keeps_the_order": true, "magnon_bandwidth_meV": 205, "fastest_magnon_speed_km_per_s": 70, "mean_spins_with_what_they_induce_μB": {"Co": 0.69}, "chief_couplings": [{"pair": "Co–Co", "distance_Å": 2.8, "neighbours": 2, "spins": "opposed", "J_meV": -13.5}, {"pair": "Co–Co", "distance_Å": 4.47, "neighbours": 2, "spins": "parallel", "J_meV": 2.4}, {"pair": "Co–Co", "distance_Å": 4.47, "neighbours": 2, "spins": "opposed", "J_meV": 1.3}, {"pair": "Co–Co", "distance_Å": 5.27, "neighbours": 4, "spins": "parallel", "J_meV": -0.5}, {"pair": "Co–Co", "distance_Å": 5.27, "neighbours": 4, "spins": "opposed", "J_meV": 0.3}, {"pair": "Co–Co", "distance_Å": 5.6, "neighbours": 2, "spins": "parallel", "J_meV": 2.2}, {"pair": "Co–Co", "distance_Å": 6.32, "neighbours": 4, "spins": "opposed", "J_meV": -3.3}, {"pair": "Co–Co", "distance_Å": 6.91, "neighbours": 8, "spins": "parallel", "J_meV": 1.7}, {"pair": "Co–Co", "distance_Å": 8.93, "neighbours": 4, "spins": "parallel", "J_meV": 0.7}]}, "ground_state": {"method": "r²SCAN", "program": "dft", "energy_above_hull_meV_per_atom": 46, "magnetic_order": "antiferromagnetic"}, "notes_on_the_results": {"notes": ["In this calculation it is a metal.", "All of one atom's couplings add up to: Co +56.1 meV. In such a sum each counts as positive where it favours this order. The model fades them out between 12 and 24 Å, and each sum is of the faded ones, though the chief couplings are given whole. Pairs that the crystal's symmetry relates have different couplings in this order, which no Heisenberg model on a rigid lattice would give. The couplings are therefore averaged, and then add up to: Co +57.6 meV. In the model, parallel spins lie 32 meV per spin above this order, with the structure held.", "In the model this order is stable against every small turn, so no spiral, canting or other order lies lower. That is for the averaged couplings. With those that were calculated, a small turn lowers this order's energy. But the DFT code, with all the couplings that its k-mesh gives and none faded out, warned that the order is unstable. So it is doubtful that the order holds, though the model keeps it.", "Moments this small change their size as they turn, which the model leaves out, so the temperatures may be wrong by a factor of two or more.", "The magnons are from linear spin-wave theory without anisotropy. The long waves' speed in the slowest direction couldn't be settled. The higher magnons would be broadened by the electrons' spin flips. The model holds these small moments at a fixed size, so its magnons may be far off.", "The response is on a k-mesh of 500 points, with a smearing of 0.1 eV.", "A metal's distant couplings converge slowly. In our test on 142 metals of up to 16 atoms, by the force theorem, a k-mesh 1.5 times as fine, with the couplings faded out by 36 Å, changed the mean-field temperature by a median 1%. It changed those stiffnesses and magnon speeds that we would give as values by a median 3%, and one in ten by over 14%, and it reversed the order's stability against small turns in 9 of the metals.", "The remaining notes are on the crystal's structure and ground state.", "Learned potentials relaxed some other structures of this formula and put them higher, and DFT didn't calculate them, so one may still be lower.", "In its magnetic order, a distortion strains the crystal by up to 0.2%, which is averaged out in the structure that is given."]}, "run_times": {"this_property": ["r²SCAN single point (12 atoms, 75 k-points, spin-polarised, light settings): 10 s on 4 vCPUs (AMD EPYC).", "r²SCAN single point with exchange couplings (12 atoms, 500 k-points, spin-polarised): 22 min on 16 vCPUs (Intel Xeon).", "UppASD, classical Heisenberg Monte Carlo temperature scan with the model's ground state and spin waves (4 spins and 2,064 couplings per cell, supercells of some thousands of spins): 6.7 min on 2 vCPUs (AMD EPYC).", "Together these used 6.0 vCPU-hours."]}}